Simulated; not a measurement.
{"formula": "Ba2CrTaS6", "space_group": "R-3m", "property": "electric field gradients and quadrupole couplings", "method": {"name": "r²SCAN", "program": "dft", "known_error": "In our tests on 74 crystals, none a known magnet or with a U, 83 quadrupole couplings lay typically 10% from the measured ones, but small ones can be far off, and in four salts with nearly degenerate d orbitals Fe's Mössbauer splittings were mostly 1.6 to 3 times too large."}, "notes": ["The gradients are for atoms at rest. Vzz is the tensor's principal value of largest size. A coupling is the size of eQVzz/h, for the isotope's tabulated quadrupole moment Q (Stone, IAEA, INDC(NDS)-0833, 2021). A site's number counts its element's sites in the structure's order.", "Spin–orbit coupling is left out, which can move the gradients at and beside Ta. In our tests it moved some heavy elements' by next to nothing, and Bi's in Bi₂Se₃ by over half.", "The gradients are those of the magnetic state, whose order, uneven filling of the orbitals or slight distortion can give a site a gradient or an asymmetry that the structure's symmetry forbids. Where it makes a site's atoms differ, the largest is given. An NQR line leaves out the hyperfine field of that order, which would split it.", "The remaining notes are on the crystal's structure and ground state.", "r²SCAN can choose the wrong magnetic order, or give one to a crystal that really has none."], "caution": "The crystal's structure or ground state is in some doubt; see the notes after the results.", "values": {"sites": {"Ba1": {"Vzz_1e21_V_per_m2": 4.31, "asymmetry": 0.0, "isotope": "137Ba", "quadrupole_coupling_size_MHz": 24.6, "highest_NQR_line_MHz": 12.3}, "Ba2": {"Vzz_1e21_V_per_m2": 1.9, "asymmetry": 0.01, "isotope": "137Ba", "quadrupole_coupling_size_MHz": 10.8, "highest_NQR_line_MHz": 5.42}, "Cr": {"Vzz_1e21_V_per_m2": -0.54, "asymmetry": 0.16, "isotope": "53Cr", "quadrupole_coupling_size_MHz": 1.96, "highest_NQR_line_MHz": 0.985}, "Ta1": {"Vzz_1e21_V_per_m2": -0.51, "asymmetry": 0.06, "isotope": "181Ta", "quadrupole_coupling_size_MHz": 39.1, "highest_NQR_line_MHz": 8.38}, "Ta2": {"Vzz_1e21_V_per_m2": -12.7, "asymmetry": 0.0, "isotope": "181Ta", "quadrupole_coupling_size_MHz": 973, "highest_NQR_line_MHz": 208}, "S1": {"Vzz_1e21_V_per_m2": 5.3, "asymmetry": 0.51, "Vzz_axis": "towards a neighbouring Cr", "isotope": "33S", "quadrupole_coupling_size_MHz": 8.89, "highest_NQR_line_MHz": 4.64}, "S2": {"Vzz_1e21_V_per_m2": 5.41, "asymmetry": 0.1, "Vzz_axis": "along its bonds to Cr and Ta", "isotope": "33S", "quadrupole_coupling_size_MHz": 9.08, "highest_NQR_line_MHz": 4.54}}}, "structure": {"cell": {"a": 6.83, "c": 34.289}, "sites": [["Ba", "6c", 0, 0, 0.1204], ["Ba", "6c", 0, 0, 0.2938], ["Cr", "6c", 0, 0, 0.4146], ["Ta", "3a", 0, 0, 0], ["Ta", "3b", 0, 0, 0.5], ["S", "18h", 0.1628, 0.8372, 0.4564], ["S", "18h", 0.1666, 0.8334, 0.6256]], "relaxed_in": "r²SCAN", "starting_structure": "a calculated one from the Alexandria database"}, "ground_state": {"method": "r²SCAN", "program": "dft", "energy_above_hull_meV_per_atom": 29, "magnetic_order": "antiferromagnetic"}, "notes_on_the_results": {"notes": ["By Löwdin's projections, S1's p orbital along the axis of Vzz holds 1.48 electrons, and the two across it 1.59 each on average; S2's p orbital along the axis of Vzz holds 1.49 electrons, and the two across it 1.62 each on average. These counts move charge from anions to cations, so they compare only between sites with like neighbours, and to about 0.03 electron. In our tests an imbalance of under 0.2 electron followed the gradient poorly.", "The remaining notes are on the crystal's structure and ground state.", "Without a U, the gap in r²SCAN of a compound with moments on an open d shell can be several times too narrow."]}, "run_times": {"this_property": ["r²SCAN single point with electric field gradients (40 atoms, 48 k-points, spin-polarised): 62 s on 16 vCPUs (AMD EPYC).", "r²SCAN single point (40 atoms, 48 k-points, spin-polarised): 60 s on 16 vCPUs (AMD EPYC).", "Together these used 33 vCPU-minutes."]}}